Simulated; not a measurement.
{"formula": "CoIr", "space_group": "C2/m", "property": "relaxed structure and formation energy", "method": {"name": "r²SCAN", "program": "dft", "known_error": "On magnetic metals in our tests, it missed measured formation enthalpies by 0.08 eV per atom and volumes by 2% on average. Its competing phases and elements may have used one too. Put on one zero, their energies agreed within 0.13 meV per atom in nine of ten, but about one magnetic run in fifty ended in another state."}, "notes": ["A learned potential took the relaxation's first steps, and DFT finished it. No distortion of lower symmetry was looked for, except any that an order of spins or orbitals brings, so the crystal may be unstable against one.", "The values with spin–orbit coupling rest on a further run, with no atom moved and the spins started along c. All the others leave it out.", "The hull is built from a list of measured and predicted phases of these elements, in the same method. Most of those were relaxed by a learned potential and then loosely by DFT, which in a few left the potential's cell as it was.", "In our tests the cohesive energies of 22 transition metals missed by 0.4 eV per atom on average, and a compound carries its elements' errors in proportion.", "The states at the Fermi level are averaged over about 0.1 eV.", "The formation energy is relative to ferromagnetic fcc Co (lower in r²SCAN than its usual form) and fcc Ir.", "r²SCAN puts the magnetic metals Cr, Fe and Co too low in energy beside many of their compounds, so one that has been made can seem unstable, most of all where that element is among its competing phases. In our tests, the formation energies of CoSb, Co₂P, Zr₂Co, HfCo₂, FeGe, FeSi and Cr₃Si lay about 0.1 to 0.2 eV per atom above measured ones, but those of Pt's alloys with Cr or Fe (CrPt₃, FePt, FePt₃ and Fe₃Pt) lay about as far below.", "r²SCAN can give a metal moments that are too large, or that the real one lacks, and can choose the wrong order."], "values": {"formation_energy_eV_per_atom": 0.011, "energy_above_hull_meV_per_atom": 11, "cohesive_energy_eV_per_atom": 5.91, "band_gap_eV": 0.0, "states_at_fermi_level_per_eV_per_atom": 0.92, "unenhanced_sommerfeld_coefficient_mJ_per_K2_per_mol_of_atoms": 2.16, "density_g_per_cm3": 16.29, "volume_Å3_per_atom": 12.8, "magnetic_order": "ferromagnetic", "kind_of_order_is_decided_in_this_method": true, "net_moment_μB_per_formula_unit": 2.54, "formation_energy_with_spin_orbit_eV_per_atom": 0.005, "band_gap_with_spin_orbit_eV": 0.0, "states_at_fermi_level_with_spin_orbit_per_eV_per_atom": 0.92, "dimensions_of_bonding": 3, "is_polar": false, "nearest_neighbours_Å": {"Co–Co": 2.56, "Co–Ir": 2.58}, "neighbours": {"Co": "5 Co (2 at 2.56, 1 at 2.66 and 2 at 2.67 Å) and 7 Ir at 2.58 to 2.64 Å [anticuboctahedron]", "Ir": "7 Co at 2.58 to 2.64 Å and 5 Ir (1 at 2.60, 2 at 2.63 and 2 at 2.67 Å) [anticuboctahedron]"}, "lowest_mixture_of_other_formulas": [{"formula": "Co", "share_of_atoms": 0.5}, {"formula": "Ir", "share_of_atoms": 0.5}], "energy_above_that_mixture_meV_per_atom": 11}, "structure": {"cell": {"a": 9.545, "b": 2.675, "c": 4.535, "beta": 117.83}, "sites": [["Co", "4i", 0.1287, 0, 0.2965], ["Ir", "4i", 0.3765, 0, 0.2068]], "relaxed_in": "r²SCAN", "before_relaxation": {"source": "a calculated one from the Alexandria database", "space_group": "C2/m", "cell": {"a": 9.572, "b": 2.69, "c": 4.508, "beta": 117.57}, "sites": [["Co", "4i", 0.1277, 0, 0.2959], ["Ir", "4i", 0.377, 0, 0.2042]]}}, "notes_on_the_results": {"notes": ["Another structure of this formula, one from the Materials Project in space group P-6m2, is level with the crystal, and has nearly the same volume."]}, "run_times": {"relaxation_and_ground_state": ["The learned potential PET-OMat, first guess at the structure, which DFT may not use (4 atoms): 9 s on 4 vCPUs (Intel Xeon).", "r²SCAN single point, 8 runs (4 atoms): from 6 s (960 k-points, light settings) to 17 s (960 k-points, spin-polarised, light settings) on 4 vCPUs, summing to 91 s.", "r²SCAN single point, 13 runs (spin-polarised): from 8 s (8 atoms, 480 k-points, light settings) to 65 s (16 atoms, 1,280 k-points) on 16 vCPUs (AMD EPYC), summing to 3.6 min.", "r²SCAN relaxation, 6 runs (spin-polarised): from 13 s (8 atoms, 384 k-points, 6 steps) to 47 s (4 atoms, 5,120 k-points, 5 steps) on 16 vCPUs (AMD EPYC), summing to 2.3 min.", "r²SCAN single point (4 atoms, 960 k-points, spin-polarised, light settings): 18 s on 4 vCPUs (AMD EPYC).", "r²SCAN single point with band energies, 2 runs (4 atoms, 5,120 k-points, bands at 507 k-points, spin-polarised): 23 to 30 s each on 16 vCPUs (AMD EPYC).", "r²SCAN single point with density of states (4 atoms, 3,159 k-points, spin-polarised): 16 s on 16 vCPUs (AMD EPYC).", "r²SCAN+SOC single point with density of states (4 atoms, 3,159 k-points): 3.2 min on 16 vCPUs (AMD EPYC).", "Together these used 2.9 vCPU-hours."]}}